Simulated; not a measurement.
{"formula": "HfSnAs2", "space_group": "P-6m2", "property": "relaxed structure and formation energy", "method": {"name": "r²SCAN", "program": "dft", "known_error": "On compounds other than oxides and halides in our tests, it missed measured formation enthalpies by 0.06 eV per atom and volumes by 1.6% on average. Its competing phases and elements may have used any of our builds. Put on one zero, their energies agreed within 0.13 meV per atom in nine of ten, but about one magnetic run in fifty ended in another state."}, "notes": ["A learned potential took the relaxation's first steps, and DFT finished it. No distortion of lower symmetry was looked for, except any that an order of spins or orbitals brings, so the crystal may be unstable against one.", "The values with spin–orbit coupling rest on a further run, with no atom moved. All the others leave it out.", "The hull is built from a list of measured and predicted phases of these elements, in the same method. Most of those were relaxed by a learned potential and then loosely by DFT, which in a few left the potential's cell as it was.", "In our tests the cohesive energies of 22 transition metals missed by 0.4 eV per atom on average, and a compound carries its elements' errors in proportion.", "The states at the Fermi level are averaged over about 0.1 eV.", "A label such as As1 counts that element's sites, in the structure's order.", "Our list of phases has no other structure of this formula, so none was compared.", "r²SCAN puts grey tin, the reference for Sn, about 0.1 eV per atom too far below white tin, the metal (against the real difference in Mehl et al., arXiv:2010.07168). So a metal's formation energy can be about 0.1 eV too high for each Sn atom, as our fit to measured intermetallics also finds, with a wide scatter. That changes its energy above the hull only where elemental Sn is a competing phase."], "structure": {"cell": {"a": 3.877, "c": 14.197}, "sites": [["Hf", "2g", 0, 0, 0.3827], ["Sn", "2h", "1/3", "2/3", 0.1244], ["As", "1a", 0, 0, 0], ["As", "1d", "1/3", "2/3", 0.5], ["As", "2i", "2/3", "1/3", 0.2788]], "relaxed_in": "r²SCAN", "before_relaxation": {"source": "a calculated one from the Open Quantum Materials Database", "space_group": "P-6m2", "cell": {"a": 3.873, "c": 14.228}, "sites": [["Hf", "2g", 0, 0, 0.3831], ["Sn", "2h", "1/3", "2/3", 0.1251], ["As", "1a", 0, 0, 0], ["As", "1d", "1/3", "2/3", 0.5], ["As", "2i", "2/3", "1/3", 0.2767]]}}, "values": {"formation_energy_eV_per_atom": -0.543, "energy_above_hull_meV_per_atom": 88, "cohesive_energy_eV_per_atom": 4.38, "band_gap_eV": 0.0, "states_at_fermi_level_per_eV_per_atom": 0.17, "unenhanced_sommerfeld_coefficient_mJ_per_K2_per_mol_of_atoms": 0.39, "density_g_per_cm3": 8.03, "volume_Å3_per_atom": 23.1, "magnetic_order": "none", "formation_energy_with_spin_orbit_eV_per_atom": -0.54, "band_gap_with_spin_orbit_eV": 0.0, "states_at_fermi_level_with_spin_orbit_per_eV_per_atom": 0.17, "dimensions_of_bonding": 3, "is_polar": false, "nearest_neighbours_Å": {"Hf–As": 2.68, "Sn–As": 2.85}, "neighbours": {"Hf": "6 As (3 at 2.68 and 3 at 2.79 Å) and 1 Hf at 3.33 Å [HfAs₆ octahedron]", "Sn": "6 As (3 at 2.85 and 3 at 3.13 Å) [SnAs₆ octahedron, angles 76 to 99°]", "As1": "6 Sn at 2.85 Å", "As2": "6 Hf at 2.79 Å", "As3": "3 Hf at 2.68 Å and 3 Sn at 3.13 Å"}, "shortest_distances_of_other_pairs_Å": {"Sn–Sn": 3.53}, "lowest_mixture_of_other_formulas": [{"formula": "HfAs2", "space_group": "Pnma", "share_of_atoms": 0.75, "formation_energy_eV_per_atom": -0.842, "structure_is_from": "the Materials Project"}, {"formula": "Sn", "share_of_atoms": 0.25}], "energy_above_that_mixture_meV_per_atom": 88}, "notes_on_the_results": {"notes": ["Through its 6 As, Hf shares a face with 1 Hf, edges with 6 Hf and 3 Sn, and corners with 6 Hf (Hf–As–Hf 133°) and 3 Sn. Through its 6 As, Sn shares a face with 1 Sn, edges with 3 Hf and 6 Sn, and corners with 3 Hf and 6 Sn (Sn–As–Sn 134°).", "The formation energy is relative to hcp Hf, grey Sn and black As (not its usual form).", "No moments survive from a start with parallel spins.", "Its electrons could fill whole bands, but these overlap the next by at least 1.38 eV."]}, "run_times": {"relaxation_and_ground_state": ["The learned potential PET-MAD, first guess at the structure, which DFT may not use (8 atoms): 12 s on 4 vCPUs (AMD EPYC).", "r²SCAN single point, 3 runs (8 atoms): from 11 s (72 k-points, spin-polarised) to 16 s (243 k-points, spin-polarised, light settings) on 4 vCPUs (AMD EPYC), summing to 38 s.", "r²SCAN relaxation (8 atoms, 300 k-points, 7 steps): 42 s on 4 vCPUs (Intel Xeon).", "r²SCAN relaxation (8 atoms, 676 k-points, 5 steps): 20 s on 16 vCPUs (AMD EPYC).", "r²SCAN single point with band energies (8 atoms, 300 k-points, bands at 123 k-points): 33 s on 4 vCPUs (AMD EPYC).", "r²SCAN single point with density of states (8 atoms, 128 k-points, 1,024-point k-mesh for the density of states): 23 s on 4 vCPUs (AMD EPYC).", "r²SCAN+SOC single point with density of states (8 atoms, 128 k-points, 1,024-point k-mesh for the density of states): 24 s on 16 vCPUs (AMD EPYC).", "Together these used 22 vCPU-minutes."]}}